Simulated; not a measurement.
{"formula": "Sr3Rh4Si4", "space_group": "I-43m", "property": "orbital make-up of the electronic states", "method": {"name": "r²SCAN, with Löwdin's projections of the states", "program": "our DFT code", "known_error": "In our tests on 61 crystals, our DFT code and VASP agreed within 0.05 eV on a centre and 1 point on a share nine times in ten, but another choice of orbitals often changes a share by 10 to 60% of itself, and typically moves a centre by 0.1 eV, or by 0.3 for an early metal's d and 0.7 for a metal's p."}, "notes": ["Our DFT code projects the states on free atoms' orbitals, made orthogonal by Löwdin's method, and our own script averages over energy, so counts and shares are approximate.", "A shell's centre is the mean energy of the middle 80% of its filled states, over all its element's atoms, and its marks are the means around their 10% and 90% points. Its count includes its share of the bonds, so a formally empty shell has one too.", "Energies are from the Fermi level, and states are counted down to −12 eV, or −17 for Si 3p. A shell may have gaps between its marks, so its centre is a mean and needn't be a level. Weight in a distant band can pull a mark far out, and the centre too.", "Densities of states are of both spins, and are converged to about 5%, except beside narrow peaks and in dips. Those at the Fermi level are averaged over about 0.1 eV, so beside a steep edge they take in its tail.", "The rest of the states lies in shells that aren't named, such as most elements' outer s, or in no orbital, as between the atoms. Most metals' empty p shells aren't projected on, so their neighbours' counts and shares take in part of that weight.", "The empty d shell of Sr is projected on for the shares, and not for the counts.", "The d shell of Sr is wide enough to take in part of the neighbours' states, so its weight at the Fermi level can be too high."], "structure": {"cell": {"a": 7.562}, "sites": [["Sr", "6b", 0, 0.5, 0.5], ["Rh", "8c", 0.1374, 0.1374, 0.1374], ["Si", "8c", 0.3177, 0.3177, 0.3177]], "relaxed_in": "r²SCAN", "starting_structure": "a calculated one from the Alexandria database"}, "values": {"filled_shells": {"Rh 4d": {"electrons_per_atom": 8.5, "centre_eV": -2.97, "lower_mark_eV": -4.9, "upper_mark_eV": -1.3}, "Si 3p": {"electrons_per_atom": 3.0, "centre_eV": -3.08, "lower_mark_eV": -4.8, "upper_mark_eV": -0.7}}, "states_at_the_fermi_level_per_eV_per_atom": 0.39, "mean_states_per_eV_per_atom_in_ranges_from_the_fermi_level": {"−1.5 to 0 eV": 0.48, "−0.3 to 0 eV": 0.45, "0 to 0.3 eV": 0.3, "0 to 1.5 eV": 0.41}, "shares_at_the_fermi_level_percent": {"Rh 4d": 33, "Si 3p": 30, "Sr 4d": 22, "the rest": 15}, "states_at_the_fermi_level_per_eV_per_atom_of_its_element": {"Sr 4d": 0.31, "Rh 4d": 0.35, "Si 3p": 0.32}}, "ground_state": {"method": "r²SCAN", "program": "our DFT code", "energy_above_hull_meV_per_atom": 43, "magnetic_order": "none"}, "notes_on_the_results": {"notes": ["Within 1.5 eV of the Fermi level the density of states, per eV and atom and averaged over about 0.1 eV, is highest (0.80) at +0.90 eV. It stays above half of that from +0.73 to +1.33 eV. Within 1.5 eV of the Fermi level it is lowest (0.17) at +0.60 eV."]}, "run_times": {"this_property": ["Our DFT code, r²SCAN single point with density of states, 2 runs (11 atoms, 7×7×7 k-mesh, 12×12×12 k-mesh for the density of states): 18 to 22 s each on 16 vCPUs (AMD EPYC).", "Of these, the runs added for the analysis of the shells (methods run: r²SCAN) used 4.8 vCPU-minutes.", "Of these, the runs added for the analysis of the Fermi level (methods run: r²SCAN) used 5.9 vCPU-minutes.", "A calculation may also rest on runs that weren't added for it."]}}